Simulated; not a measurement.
{"material": "amorphous Ga₃₆In₃₂Zn₃₂ oxide", "nominal_atomic_percent": {"Ga": 15.38, "In": 13.68, "O": 57.26, "Zn": 13.68}, "how_its_cells_were_made": "The learned potential PET-MAD-S 1.6 cooled 6 melts of about 102 atoms (starting temperature 3100 to 3600 K) at 69 to 79 K/ps, with its pressure corrected to DFT's, to 45% of their starting temperature, and then to 300 K in a few ps. VASP, in r²SCAN+rVV10 without spin, then relaxed each glass's atoms and volume at 0 K. Springs kept the hot anions from pairing. So fast a quench leaves more disorder than a real glass has, and the composition may really crystallise or unmix.", "cell": "Number 6 of 6. One cell's values scatter about the glass's.", "atoms_in_the_cell": {"Ga": 15, "In": 15, "O": 59, "Zn": 14}, "structure": {"method": "A learned potential's quench, last relaxed in r²SCAN+rVV10 by our DFT code.", "cubic_cell_side_angstrom": 10.957, "positions_angstrom": {"Ga": [[10.39, 6.02, 7.55], [8.72, 0.82, 7.77], [10.29, 5.06, 10.18], [9.84, 7.26, 2.62], [5.15, 0.16, 4.12], [6.21, 0.5, 1.12], [2.26, 0.16, 4.69], [10.95, 0.5, 10.33], [1.24, 4.98, 1.74], [2.11, 8.15, 2.2], [0.26, 9.93, 3.45], [4.97, 3.32, 8.53], [4.96, 4.56, 5.71], [5.74, 3.14, 0.55], [10.87, 9.36, 8.31]], "In": [[7.98, 4.0, 7.31], [4.6, 7.85, 4.65], [2.3, 2.83, 10.69], [7.75, 2.23, 4.76], [1.81, 7.72, 10.09], [3.4, 10.73, 1.26], [1.57, 7.41, 5.45], [3.55, 2.9, 2.9], [7.61, 6.59, 4.92], [4.08, 5.92, 0.45], [1.53, 3.92, 5.2], [2.43, 1.47, 7.74], [8.0, 7.73, 8.21], [9.46, 9.16, 5.61], [7.28, 5.45, 10.19]], "O": [[0.62, 4.07, 0.21], [2.38, 10.82, 6.49], [10.1, 7.89, 7.45], [5.36, 7.53, 0.7], [6.0, 4.94, 0.77], [6.26, 6.72, 8.83], [9.91, 4.33, 8.39], [5.62, 6.27, 5.66], [9.52, 7.37, 4.44], [2.79, 7.21, 3.7], [8.44, 7.89, 1.61], [4.97, 9.35, 8.29], [7.52, 9.16, 9.63], [4.77, 9.8, 5.37], [4.2, 4.62, 7.44], [0.87, 5.63, 6.3], [1.67, 0.93, 9.73], [10.42, 9.7, 10.11], [1.66, 8.95, 8.45], [8.91, 2.58, 3.1], [4.47, 1.66, 7.98], [3.41, 6.43, 9.46], [10.5, 5.6, 2.25], [2.54, 9.02, 0.59], [6.99, 1.88, 0.05], [6.99, 0.43, 7.71], [0.66, 0.74, 3.88], [5.35, 2.2, 2.06], [2.42, 1.62, 1.47], [1.03, 2.36, 6.36], [8.91, 2.28, 6.57], [6.73, 3.79, 8.9], [0.61, 9.16, 5.15], [1.26, 3.62, 3.17], [8.84, 4.22, 0.22], [3.68, 1.3, 4.3], [5.17, 10.46, 2.41], [3.55, 4.17, 4.63], [0.26, 8.49, 2.29], [3.37, 7.55, 6.49], [9.77, 1.56, 9.19], [1.85, 3.35, 8.68], [3.09, 4.34, 1.42], [0.64, 6.14, 9.13], [8.59, 5.88, 6.73], [1.97, 6.61, 1.04], [9.93, 10.52, 7.21], [6.91, 0.42, 4.45], [4.33, 3.32, 10.27], [7.59, 5.48, 3.13], [7.56, 8.54, 6.29], [2.39, 9.91, 3.14], [9.33, 10.16, 3.69], [6.53, 3.6, 5.76], [4.99, 10.87, 10.78], [7.82, 10.59, 1.42], [9.01, 6.48, 9.75], [6.43, 7.98, 3.62], [10.34, 1.27, 0.95]], "Zn": [[2.31, 5.17, 8.42], [10.91, 2.79, 7.89], [8.84, 2.33, 10.84], [8.69, 9.14, 0.14], [5.67, 8.6, 10.05], [8.9, 4.37, 2.27], [6.22, 9.91, 6.69], [0.59, 1.95, 2.37], [5.5, 0.28, 8.97], [9.01, 0.77, 2.45], [7.54, 9.39, 2.96], [4.66, 6.7, 7.78], [6.72, 6.83, 1.96], [3.29, 9.37, 7.37]]}}, "density": {"method": "The volume that VASP's r²SCAN+rVV10 gave after the learned potential's quench.", "known_error": "It was 4% from the measured density (root mean square) in 45 oxide glasses and dense films.", "g_per_cm3": 5.84}, "thermal_conductivity": {"method": "Calculated by the harmonic theory of Allen and Feldman, in r²SCAN+rVV10 without spin, by our plane-wave PAW DFT code. That relaxed the cell's atoms again at its volume, to 0.003 eV/Å, and found its force constants by perturbation theory, at 500 eV and Γ. They were interpolated to 4×4×4 wavevectors, with the long-ranged forces of the Born charges. A mode's diffusivity sums its couplings to the others by the heat flux, and we gave that sum's delta function a Gaussian's standard deviation of 0.97 meV, which is four spacings of the lower half of the modes. The modes have Bose–Einstein statistics, and the structure is frozen at every temperature. Anharmonicity, the long free paths of sound waves, any electrons' heat and a film's interfaces are left out.", "known_error": "It usually reads low, and it failed its check on films. For about 55 bulk oxide glasses at room temperature, it gave a median 0.8 of the measured value, and 0.65 to 1.1 for eight in ten. About a quarter of those were measured as diffusivities, which we multiplied by our own heat capacities. For 19 oxide and nitride films the median was 0.8 too, but that range was 0.5 to 1.6, and it predicted the changes between one laboratory's films no better than assuming none. In–Zn and In–Ga–Zn oxides read 0.45 to 0.75, and no oxide of Hf or Zr could be checked. Other temperatures are nearly unchecked, and the cold values can be much lower still, as Si₃N₄'s was at 100 K.", "at_300_k_w_per_m_k": 0.75, "along_x_y_and_z_at_300_k_w_per_m_k": [0.77, 0.715, 0.764], "by_temperature_w_per_m_k": {"100 K": 0.44, "150 K": 0.566, "200 K": 0.651, "250 K": 0.709, "300 K": 0.75, "400 K": 0.799, "500 K": 0.826, "600 K": 0.841}}, "dielectric_response": {"method": "Perturbation theory in r²SCAN+rVV10 by our DFT code, on a shifted 2×2×2 mesh, with the ions' part from the harmonic modes at Γ. One soft mode can dominate that part in a cell.", "known_error": "These weren't themselves checked against measurements. In 356 oxide cells both constants were a median 2% above those of a method in VASP, whose static constant erred by about 25% against measured oxides. That one was 1.6 to 1.8 times too high for five of nine films with much La or Zr, and only 0.4 to 0.6 of the four highest measured constants, those of Nb₂O₅, SrTa₂O₆, LaLuO₃ and a bismuth borate.", "electronic_dielectric_constant": 4.09, "static_dielectric_constant": 16.5, "mean_born_charges_e": {"Ga": 2.88, "In": 3.13, "O": -2.04, "Zn": 2.18}}, "run_times": ["r²SCAN+rVV10 relaxation, perturbation theory with a field and Allen–Feldman sums in our DFT code (103 atoms): 509 s on 16 vCPUs (AMD EPYC)."]}